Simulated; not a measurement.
{"title": "The resistivity that dilute Pt adds to NiAl", "method": "Plane-wave PAW DFT in our DFT code, at 570 eV with a Fermi–Dirac smearing of 0.1 eV. In a small cell of 64 sites, r²SCAN relaxed each defect from one or more shaken starts with no symmetry, and the lowest end was searched for lower electronic and magnetic states in each functional but LAK, which is run without spin, and only where r²SCAN finds no moment. A moment that gains under 0.01 eV is dropped. That form, and up to two within 0.2 eV of it, were then relaxed with their symmetry held in a large cell of 216 sites at the crystal's own lattice, which chose between them. The resistivity is that of a lone defect in the infinite metal, to all orders in the large cell's self-consistent potential (on 4×4×4 k-points), and is averaged over its equivalent sites and orientations. One at.% is one defect for each 100 of the crystal's atoms. PBEsol, RPBE and LAK take the same structure, scaled to their own volume of the crystal. It's the cold, dilute limit, with no phonons, clusters or Kondo effect, and with no spin–orbit coupling unless that is named.", "our tests": "In our r²SCAN tests on about ten symmetric defects in six good metals, a denser mesh or a smearing of 0.04 eV changed the resistivity by at most 2%, and a cell of half the size by at most 4% (or 5% for one very weak scatterer). On 28 impurities' places, about twice as many fresh starts of the same kinds found nothing lower by more than about 0.01 eV, but other kinds of start often did. The functionals' spread is no bound on the error. Where H, B, C, N, O, F, P, S, Cl or Ar stands for a host atom, it was also searched from farther off that site. That found a lower form or pair at about one site in five, as their records say. Other guests had that search only in a few roomy hosts. About 600 of the searched sites also had a wider search in VASP, which led to a still lower form or pair at about 4% of them, so some of the rest probably have one too.", "lab check": "This method passed its lab check on elemental metals. The main method differed from the measured residual resistivities of 67 solutes and vacancies, in 12 elemental metals, by 30% on average, where our limit for passing is 35%. The 6 vacancies were off by a factor of 1.6 on average (5 too high), and the 12 solutes in cobalt by a factor of 1.6 on average (11 too low). The worst was a magnetic solute, too low by a factor of 4.9 in r²SCAN, but within a quarter in three other functionals. The main method differed from 6 less certain values, among them Ru's only two, by a factor of 2.3 on average. We found no measurement for Rh, Ir or a compound.", "host": {"formula": "NiAl", "structure": "CsCl type", "space group": "Pm-3m (221)", "a, b and c in r²SCAN, Å": [2.864, 2.864, 2.864]}, "defects": [{"defect": "Pt on the Ni site", "the added resistivity in the dilute limit, in µΩ·cm per at.%, as a mean over directions": {"r²SCAN": 0.912, "PBEsol": 0.881, "RPBE": 0.826, "LAK": 0.985}, "the methods' range, as % of their mean": 18, "that resistivity from the small cell, in r²SCAN": {"relaxed": 0.847, "with the host's atoms left on their sites": 0.454, "relaxed, with spin–orbit coupling": 1.07}, "the relaxed defect, in r²SCAN": {"nearest atoms' distances from it, Å (and those of their sites in the perfect crystal)": ["8 Al at 2.55 (2.48)", "6 Ni at 2.87 (2.86)"], "largest move of a host atom, Å": 0.07, "swelling of the crystal at a fixed number of sites, Å³, from the stress": 6.2, "Bader charge, e": -3.08, "host atoms' median Bader charges, e": {"Ni": -1.94, "Al": 1.94}}, "search": {"starts": 1}, "doubts": ["Some of these results are doubtful; see the notes after them."], "notes_on_the_results": {"doubts": ["Spin–orbit coupling, which these values lack, raises the small cell's by 26%."]}}, {"defect": "Pt on the Al site", "the added resistivity in the dilute limit, in µΩ·cm per at.%, as a mean over directions": {"r²SCAN": 5.99, "PBEsol": 5.93, "RPBE": 5.8, "LAK": 6.17}, "the methods' range, as % of their mean": 6, "that resistivity from the small cell, in r²SCAN": {"relaxed": 6.01, "with the host's atoms left on their sites": 5.22, "relaxed, with spin–orbit coupling": 6.31}, "the relaxed defect, in r²SCAN": {"nearest atoms' distances from it, Å (and those of their sites in the perfect crystal)": ["8 Ni at 2.60 (2.48)", "6 Al at 2.78 (2.86)"], "largest move of a host atom, Å": 0.12, "swelling of the crystal at a fixed number of sites, Å³, from the stress": 3.0, "Bader charge, e": -1.48, "host atoms' median Bader charges, e": {"Ni": -1.93, "Al": 1.94}}, "search": {"starts": 1}}], "where it sits": {"about": "Each place's energy over the lowest one's, in eV, with any host atom that it replaces returned to the crystal. Vibrations are left out, and this doesn't say how much dissolves. The energies depend on the host's chemical potentials, and are given at the two outer bounds, where one of its own point defects costs nothing. A compound that forms a second phase first can stop an eV or more short of either. A functional is left out if those defects lack it, or if in it they would form by themselves. A place that is lowest at both bounds is lowest at any composition, and otherwise these don't settle it.", "at the bound that is rich in Ni": {"on the Ni site": {"r²SCAN": 0.0, "PBEsol": 0.02, "RPBE": 0.0}, "on the Al site": {"r²SCAN": 0.03, "PBEsol": 0.0, "RPBE": 0.03}}, "at the bound that is rich in Al": {"on the Ni site": {"r²SCAN": 0.0, "PBEsol": 0.0, "RPBE": 0.0}, "on the Al site": {"r²SCAN": 2.08, "PBEsol": 1.97, "RPBE": 1.85}}, "halfway between those": {"on the Ni site": {"r²SCAN": 0.0, "PBEsol": 0.0, "RPBE": 0.0}, "on the Al site": {"r²SCAN": 1.05, "PBEsol": 0.97, "RPBE": 0.94}}}, "series": ["The resistivity of Pt in place of an atom in conductors for wiring", "The resistivity of foreign atoms on the Ni site of NiAl", "The resistivity of foreign atoms on the Al site of NiAl"], "structures, in r²SCAN": {"crystal": {"primitive vectors, Å": [[2.864, 0.0, 0.0], [0.0, 2.864, 0.0], [0.0, 0.0, 2.864]], "atoms, Å": ["Ni 0 0 0", "Al 1.432 1.432 1.432"], "supercell, in primitive vectors": [[3, 3, 3], [-3, 3, -3], [-3, -3, 3]]}, "Pt on the Ni site": {"place in the crystal, Å": [0.0, 0.0, 0.0], "nearest atoms, from there": ["Pt 0 0 0", "Al 1.475 -1.475 -1.475", "Al -1.475 1.475 1.475", "Al 1.475 1.475 1.475", "Al 1.475 1.475 -1.475", "Al 1.475 -1.475 1.475", "Al -1.475 -1.475 -1.475", "Al -1.475 -1.475 1.475", "Al -1.475 1.475 -1.475", "Ni 2.866 0 0", "Ni -2.866 0 0", "Ni 0 0 2.866", "Ni 0 0 -2.866", "Ni 0 2.866 0", "Ni 0 -2.866 0", "Ni 0 2.873 -2.873", "Ni 0 -2.873 2.873", "Ni 0 -2.873 -2.873", "Ni 2.873 2.873 0", "Ni 2.873 -2.873 0", "Ni 2.873 0 2.873", "Ni 2.873 0 -2.873", "Ni -2.873 0 2.873", "Ni -2.873 2.873 0", "Ni 0 2.873 2.873", "Ni -2.873 -2.873 0", "Ni -2.873 0 -2.873"]}, "Pt on the Al site": {"place in the crystal, Å": [1.432, 1.432, 1.432], "nearest atoms, from there": ["Pt 0 0 0", "Ni 1.502 -1.502 -1.502", "Ni 1.502 1.502 -1.502", "Ni 1.502 -1.502 1.502", "Ni -1.502 -1.502 -1.502", "Ni -1.502 -1.502 1.502", "Ni -1.502 1.502 -1.502", "Ni -1.502 1.502 1.502", "Ni 1.502 1.502 1.502", "Al 2.784 0 0", "Al -2.784 0 0", "Al 0 0 2.784", "Al 0 0 -2.784", "Al 0 2.784 0", "Al 0 -2.784 0", "Al 0 2.88 -2.88", "Al 0 -2.88 2.88", "Al 0 -2.88 -2.88", "Al 2.88 2.88 0", "Al 2.88 -2.88 0", "Al 2.88 0 2.88", "Al 2.88 0 -2.88", "Al -2.88 0 2.88", "Al -2.88 2.88 0", "Al 0 2.88 2.88", "Al -2.88 -2.88 0", "Al -2.88 0 -2.88"]}}, "run_times": ["r²SCAN relaxation of the perfect crystal in our DFT code (2 atoms): 6 s on 8 vCPUs (AMD EPYC).", "r²SCAN relaxations from several starts, without symmetry, in our DFT code, 2 runs (64 atoms): 270 to 624 s each on 16 vCPUs (AMD EPYC, Intel Xeon).", "r²SCAN search for lower electronic states in our DFT code, 2 runs (64 atoms): 183 to 197 s each on 16 vCPUs (AMD EPYC, AMD EPYC 9R45).", "PBEsol stresses of the perfect crystal, for its volume, in our DFT code (2 atoms): 8 s on 8 vCPUs (AMD EPYC).", "PBEsol search for lower electronic states in our DFT code, 2 runs (64 atoms): 58 to 277 s each on 16 vCPUs (AMD EPYC, Intel Xeon).", "RPBE stresses of the perfect crystal, for its volume, in our DFT code (2 atoms): 9 s on 8 vCPUs (AMD EPYC).", "RPBE search for lower electronic states in our DFT code, 2 runs (64 atoms): 106 to 160 s each on 16 vCPUs (AMD EPYC 9755, Intel Xeon 6975P-C).", "r²SCAN relaxation in our DFT code, 2 runs (216 atoms): 71 to 150 s each on 16 vCPUs (Intel Xeon, Intel Xeon 6975P-C).", "r²SCAN residual resistivity in our DFT code, 6 runs (64 to 216 atoms): 21 to 253 s each on 16 vCPUs (AMD EPYC, Intel Xeon).", "PBEsol residual resistivity in our DFT code, 2 runs (216 atoms): 336 to 350 s each on 16 vCPUs (AMD EPYC 9755, Intel Xeon).", "RPBE residual resistivity in our DFT code, 2 runs (216 atoms): 225 to 321 s each on 16 vCPUs (AMD EPYC, Intel Xeon 6975P-C).", "LAK stresses of the perfect crystal, for its volume, in our DFT code (2 atoms): 10 s on 8 vCPUs (AMD EPYC).", "LAK residual resistivity in our DFT code, 2 runs (216 atoms): 226 to 354 s each on 16 vCPUs (AMD EPYC, Intel Xeon 6975P-C).", "r²SCAN+SOC residual resistivity in our DFT code, 2 runs (64 atoms): 303 to 341 s each on 16 vCPUs (Intel Xeon, Intel Xeon 6975P-C).", "r²SCAN single point on the perfect supercell in our DFT code, 2 runs (64 to 216 atoms): 8 to 26 s each on 16 vCPUs (AMD EPYC).", "PBEsol single point on the perfect supercell in our DFT code (216 atoms): 20 s on 16 vCPUs (AMD EPYC).", "RPBE single point on the perfect supercell in our DFT code (216 atoms): 25 s on 16 vCPUs (AMD EPYC).", "r²SCAN stresses of the perfect crystal, for its volume, in our DFT code (2 atoms): 9 s on 8 vCPUs (AMD EPYC)."]}